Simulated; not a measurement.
{"formula": "LiAlSe2", "space_group": "Pna2_1", "property": "electronic permittivity and Born charges", "method": {"name": "HSE06 perturbation theory, with the ions held, on the structure from r²SCAN", "program": "dft", "known_error": "In our tests of HSE06 on 19 crystals without moments, the electronic permittivity was typically 2% from the measured one, and at worst 35% too low."}, "notes": ["Those differ slightly, which adds to the error of any difference between the runs, and can by itself fail a check.", "The indices and the reflectance, at normal incidence, hold well below the gap and above the vibrations, and the polarisability is by Clausius and Mossotti's relation. A single permittivity is a mean over directions, and the single index and the reflectance follow from the mean electronic permittivity. The principal indices are listed lowest first, and the birefringence is their spread.", "Tensors have x along a and y in the plane of a and b, and a Born tensor is that of the atom at its site's listed position, with a row for each direction of the field. An element's sites are numbered in the structure's order.", "The structure's stability wasn't tested in HSE06.", "The remaining notes are on the crystal's structure and ground state.", "The gap in r²SCAN is typically 20 to 30% too narrow, by our tests."], "caution": "Some of these results are doubtful; see the notes after them.", "structure": {"cell": {"a": 6.855, "b": 8.284, "c": 6.563}, "sites": [["Li", "4a", 0.0865, 0.1221, 0], ["Al", "4a", 0.0733, 0.626, 0.0037], ["Se", "4a", 0.0644, 0.616, 0.3692], ["Se", "4a", 0.0943, 0.1369, 0.39]], "relaxed_in": "r²SCAN", "starting_structure": "a measured one from the Crystallography Open Database"}, "values": {"electronic_permittivity": 4.5, "refractive_index": 2.12, "principal_refractive_indices": [2.098, 2.128, 2.137], "birefringence": 0.039, "reflectance_below_the_gap": 0.129, "electronic_polarisability_Å3_per_formula_unit": 12.0, "electronic_permittivity_tensor": [[4.53, 0, 0], [0, 4.4, 0], [0, 0, 4.57]], "born_charges_e": [{"site": "Li", "mean": 1.05, "tensor": [[0.97, 0.12, 0.03], [-0.03, 1.1, 0.08], [-0.07, -0.08, 1.06]]}, {"site": "Al", "mean": 2.49, "tensor": [[2.51, -0.37, -0.09], [0.24, 2.38, -0.37], [0.16, 0.35, 2.57]]}, {"site": "Se1", "mean": -1.75, "tensor": [[-1.33, -0.1, 0.13], [-0.27, -1.77, 0.38], [0.13, 0.37, -2.15]]}, {"site": "Se2", "mean": -1.78, "tensor": [[-2.15, 0.33, -0.08], [0.4, -1.71, -0.13], [-0.03, -0.12, -1.48]]}]}, "ground_state": {"method": "r²SCAN", "program": "dft", "energy_above_hull_meV_per_atom": 0, "magnetic_order": "none"}, "notes_on_the_results": {"notes": ["The field's k-mesh was a little too coarse. So HSE06's response is corrected by two thirds of the change that r²SCAN shows from that mesh to a converged one, since HSE06's electronic permittivity changed by about that share in our tests. Uncorrected, the mean electronic permittivity is 4.38."]}, "run_times": {"this_property": ["HSE06 single point (16 atoms, 8 k-points): 14 s on 16 vCPUs (AMD EPYC).", "HSE06 DFPT permittivity and Born charges with their ground state (16 atoms, 8 k-points): 8.8 min on 16 vCPUs (AMD EPYC).", "r²SCAN DFPT permittivity and Born charges with their ground state (16 atoms, 8 k-points): 1.9 min on 4 vCPUs (AMD EPYC).", "r²SCAN DFPT permittivity and Born charges with their ground state (16 atoms, 36 k-points, further k-points of its own for the field's response): 33 s on 16 vCPUs (AMD EPYC).", "Together these used 2.7 vCPU-hours."]}}